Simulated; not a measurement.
{"material": "amorphous Si₄₄B₄₀Al₁₆ oxynitride with 27% N", "family": "silicate glasses and oxynitrides", "design": {"base": "Si", "second": "Al", "second_percent": 16, "third": "B", "third_percent": 40, "fourth": null, "fourth_percent": 0, "nitrogen": 27}, "nominal_atomic_percent": {"Al": 6.36, "B": 15.9, "N": 16.27, "O": 43.98, "Si": 17.49}, "method": "One cell of this glass, which learned potentials quenched from the melt and DFT then relaxed. One cell's values scatter about the glass's. Springs kept the hot anions from pairing. So fast a quench leaves more disorder than a real glass has, and the composition may really crystallise or unmix. VASP then calculated the cells in r²SCAN+rVV10 at one k-point, without spin. A cell counts as relaxed if no force is over 0.15 eV/Å. A learned potential proposes how the ions follow a strain or a field, and directions in which it slides are pinned. That can leave one cell's modulus a fifth too high. The moduli are Voigt's averages, an upper bound. Neighbours are counted within 1.32 times the cation's usual distance to its three nearest anions, and their means are over the cations. The mean bond length averages each kind of bond's median. The formation energy is from the elements' crystals and molecules, whose runs had their own cutoff and k-meshes, with no correction. The electrons' responses are plain r²SCAN's. The spectrum is of independent electrons on a finer mesh, with the empty bands raised by HSE06's shift. Tauc's line is fitted where α is 30,000 to 200,000 per cm, and no gap is given where it ends well below the cells' lowest transitions. The index is at 633 nm, from ε∞ in a finite field, with that spectrum's dispersion.", "check_against_measurements": {"summary": "Against measurements on dense films and bulk glasses of oxides and oxynitrides, this method's mean error, and its root-mean-square error in a change, were: density 1% low and 5% (45 cases); Young's modulus 18% low and 21% (29 cases); index 1% high and 3% (34 cases); dielectric constant κ 3% low and 37% (76 cases); Tauc gap 13% low and 23% (31 cases, and 1 with no value). Over amorphous materials of all sorts, they were 1% high and 2% for 50 bond lengths, and 1% high and 13% for 53 coordination numbers. No formation energy or thermal conductivity was compared.", "properties": {"density": {"bar": "met", "least_change_taken_as_resolved": "12%"}, "Young's modulus": {"bar": "missed, with an error in a change of 21% (23% among films), against a bar of 11% and 64% for predicting no change", "least_change_taken_as_resolved": "26%"}, "refractive index": {"bar": "missed, with an error in a change of 4.1% among films, against a bar of 3.5% and 19% for predicting no change", "least_change_taken_as_resolved": "7%"}, "dielectric constant κ": {"bar": "missed, with an error in a change of 37% (45% among films), against a bar of 15% and 90% for predicting no change", "least_change_taken_as_resolved": "57%"}, "Tauc gap": {"bar": "missed, with an error in a change of 23%, against a bar of 9% and 39% for predicting no change", "least_change_taken_as_resolved": "26%"}, "mean bond length": {"bar": "missed, with an error in a change of 2.7% among films, against a bar of 2% and 22% for predicting no change", "least_change_taken_as_resolved": "4%"}, "mean coordination number": {"bar": "missed, with an error in a change of 13% (15% among films), against a bar of 10% and 69% for predicting no change", "least_change_taken_as_resolved": "17%"}}}, "caution": "Some of these results are doubtful; see the notes after them.", "atoms_in_the_cell": {"Al": 6, "B": 16, "N": 16, "O": 43, "Si": 17}, "density_g_per_cm3": 2.464, "youngs_modulus_gpa": 102.088, "mean_coordination": 3.564, "mean_bond_length_angstrom": 1.599, "formation_energy_ev_per_atom": -2.265, "static_dielectric_constant": 5.167, "refractive_index": 1.65, "tauc_gap_ev": 5.429, "bulk_modulus_gpa": 72.346, "shear_modulus_gpa": 40.357, "electronic_dielectric_constant": 2.676, "hse06_gap_between_levels_at_gamma_ev": 5.239, "failures": [], "structure_from_the_learned_potential": {"cubic_cell_side_angstrom": 10.518, "positions_angstrom": {"Al": [[3.028, 8.613, 4.548], [4.678, 7.272, 6.623], [3.286, 1.959, 8.115], [3.022, 6.02, 3.938], [9.053, 6.38, 10.174], [5.555, 9.191, 8.183]], "B": [[8.88, 2.498, 8.173], [8.005, 8.807, 9.716], [0.075, 5.196, 3.76], [3.915, 5.976, 8.654], [6.202, 8.602, 0.555], [0.732, 2.564, 7.259], [0.387, 1.213, 0.597], [8.495, 6.392, 4.555], [6.837, 4.309, 4.66], [1.143, 10.288, 1.38], [5.67, 4.789, 6.927], [1.093, 3.247, 9.711], [6.849, 2.795, 0.504], [6.991, 10.151, 2.329], [8.96, 8.548, 1.62], [3.914, 4.578, 1.928]], "N": [[9.588, 5.065, 0.847], [2.859, 4.362, 4.74], [3.873, 5.895, 2.171], [1.426, 4.515, 10.192], [0.173, 2.486, 0.045], [9.88, 6.402, 4.104], [3.707, 0.819, 1.751], [0.01, 0.528, 1.836], [8.774, 3.627, 9.082], [5.637, 4.436, 5.46], [3.88, 3.264, 1.787], [6.617, 8.95, 9.714], [10.419, 6.732, 8.992], [8.338, 9.618, 2.341], [3.933, 8.534, 7.71], [4.752, 5.693, 7.527]], "O": [[7.066, 3.286, 3.734], [7.857, 5.221, 4.763], [10.1, 7.923, 2.026], [1.379, 2.473, 6.079], [5.796, 0.263, 7.567], [6.392, 8.028, 6.884], [9.009, 9.114, 8.864], [4.092, 9.214, 3.36], [6.673, 4.17, 7.612], [2.658, 0.407, 7.957], [1.042, 5.205, 2.706], [8.129, 2.66, 0.983], [2.566, 6.18, 8.381], [6.615, 0.653, 3.16], [8.964, 1.266, 3.961], [3.848, 2.235, 9.72], [1.908, 9.453, 2.077], [2.361, 9.569, 5.743], [4.275, 6.088, 9.993], [5.978, 7.317, 1.004], [9.246, 7.769, 6.789], [6.957, 1.707, 5.648], [7.934, 1.535, 8.089], [6.426, 3.89, 10.306], [7.584, 6.052, 9.332], [4.364, 2.195, 4.273], [7.963, 9.97, 6.232], [4.002, 2.849, 6.835], [1.527, 2.83, 8.404], [3.799, 8.467, 0.772], [1.481, 6.697, 0.553], [5.974, 1.805, 0.752], [6.064, 9.618, 1.489], [1.352, 0.313, 0.113], [1.047, 8.863, 7.847], [10.361, 9.385, 4.074], [1.763, 7.465, 3.841], [3.926, 7.129, 5.031], [8.534, 8.045, 0.381], [1.875, 2.188, 3.492], [7.84, 7.606, 4.735], [9.936, 2.366, 7.312], [0.087, 4.051, 4.481]], "Si": [[4.405, 6.94, 0.843], [0.17, 7.862, 3.57], [7.159, 0.723, 6.902], [0.748, 5.313, 1.098], [2.535, 9.457, 7.352], [3.416, 2.017, 2.971], [1.403, 6.141, 9.482], [1.526, 3.279, 4.678], [3.552, 9.622, 1.925], [9.586, 0.018, 3.147], [9.296, 3.494, 0.197], [7.294, 4.514, 9.053], [4.369, 1.979, 0.654], [7.391, 1.731, 4.1], [4.223, 3.444, 5.366], [7.855, 8.358, 6.185], [10.16, 8.144, 8.095]]}}, "structure_relaxed_by_dft": {"cubic_cell_side_angstrom": 10.514, "positions_angstrom": {"Al": [[3.026, 8.605, 4.539], [4.67, 7.271, 6.61], [3.284, 1.965, 8.112], [3.012, 6.013, 3.93], [9.046, 6.382, 10.183], [5.542, 9.195, 8.169]], "B": [[8.879, 2.487, 8.189], [7.992, 8.812, 9.703], [0.074, 5.2, 3.761], [3.916, 5.979, 8.652], [6.195, 8.607, 0.547], [0.745, 2.549, 7.266], [0.388, 1.197, 0.591], [8.497, 6.39, 4.561], [6.837, 4.313, 4.664], [1.151, 10.262, 1.377], [5.663, 4.789, 6.932], [1.113, 3.24, 9.721], [6.862, 2.783, 0.523], [6.98, 10.156, 2.327], [8.953, 8.559, 1.608], [3.93, 4.577, 1.921]], "N": [[9.587, 5.068, 0.865], [2.86, 4.354, 4.729], [3.884, 5.893, 2.175], [1.436, 4.517, 10.196], [0.188, 2.482, 0.056], [9.878, 6.407, 4.103], [3.714, 0.818, 1.757], [0.021, 0.515, 1.832], [8.77, 3.615, 9.099], [5.64, 4.438, 5.462], [3.883, 3.257, 1.784], [6.606, 8.959, 9.702], [10.407, 6.727, 8.983], [8.329, 9.63, 2.327], [3.92, 8.532, 7.702], [4.742, 5.696, 7.517]], "O": [[7.049, 3.3, 3.718], [7.866, 5.216, 4.788], [10.1, 7.94, 2.015], [1.38, 2.475, 6.076], [5.773, 0.27, 7.544], [6.375, 8.03, 6.872], [9.008, 9.114, 8.859], [4.109, 9.196, 3.36], [6.653, 4.155, 7.629], [2.643, 0.42, 7.934], [1.057, 5.215, 2.71], [8.143, 2.645, 1.005], [2.565, 6.197, 8.384], [6.601, 0.656, 3.17], [8.957, 1.285, 3.946], [3.848, 2.216, 9.717], [1.924, 9.446, 2.091], [2.356, 9.57, 5.726], [4.272, 6.076, 9.996], [5.981, 7.316, 1.003], [9.227, 7.767, 6.783], [6.962, 1.727, 5.644], [7.926, 1.529, 8.089], [6.438, 3.893, 10.335], [7.59, 6.046, 9.327], [4.362, 2.187, 4.284], [7.943, 9.971, 6.222], [4.01, 2.86, 6.845], [1.55, 2.827, 8.407], [3.801, 8.462, 0.764], [1.48, 6.706, 0.548], [5.981, 1.788, 0.743], [6.054, 9.619, 1.486], [1.352, 0.285, 0.1], [1.037, 8.862, 7.823], [10.343, 9.385, 4.075], [1.761, 7.463, 3.832], [3.914, 7.119, 5.025], [8.522, 8.042, 0.375], [1.872, 2.178, 3.488], [7.83, 7.606, 4.719], [9.948, 2.341, 7.347], [0.088, 4.048, 4.474]], "Si": [[4.408, 6.931, 0.85], [0.166, 7.865, 3.562], [7.147, 0.736, 6.895], [0.75, 5.323, 1.103], [2.526, 9.46, 7.339], [3.419, 2.014, 2.975], [1.395, 6.14, 9.475], [1.522, 3.272, 4.674], [3.569, 9.617, 1.927], [9.577, 0.027, 3.142], [9.307, 3.491, 0.219], [7.289, 4.504, 9.062], [4.374, 1.973, 0.658], [7.383, 1.749, 4.089], [4.225, 3.447, 5.37], [7.84, 8.358, 6.168], [10.15, 8.139, 8.087]]}}, "notes_on_the_results": {"known_limit": "Over the 6 cells of amorphous Si₄₄B₄₀Al₁₆ oxynitride with 27% N, 10 of the 96 B atoms have only two neighbours. The learned potential's fast quench often leaves such atoms, so boron's coordination here, and the properties that depend on it, needn't be a real glass's."}, "run_times": ["melt and quench on the learned potential PET-MAD-S 1.6 (with VASP's single points, to correct its pressure), 6 runs (98 to 103 atoms): 3,777 to 5,904 s each on 4 vCPUs (AMD EPYC, Intel Xeon).", "r²SCAN+rVV10 relaxation in VASP, 6 runs (98 to 103 atoms): 262 to 582 s each on 16 vCPUs (AMD EPYC, Intel Xeon).", "r²SCAN response to a field in VASP, 4 runs (98 to 103 atoms): 622 to 1,195 s each on 16 vCPUs (AMD EPYC, Intel Xeon).", "r²SCAN+rVV10 force constants in VASP, 4 runs (98 to 103 atoms): 373 to 607 s each on 16 vCPUs (AMD EPYC, Intel Xeon).", "r²SCAN+rVV10 elastic constants in VASP, 6 runs (98 to 103 atoms): 545 to 752 s each on 16 vCPUs (AMD EPYC, Intel Xeon).", "HSE06 levels in VASP, 4 runs (98 to 103 atoms): 91 to 132 s each on 16 vCPUs (AMD EPYC, Intel Xeon).", "r²SCAN optical spectrum in VASP, 4 runs (98 to 103 atoms): 408 to 535 s each on 16 vCPUs (AMD EPYC).", "r²SCAN response to a field in VASP (again, by damped steps, as the Born charges had missed their sum rule) (103 atoms): 820 s on 16 vCPUs (Intel Xeon)."]}